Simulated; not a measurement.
{"formula": "AlNb3(PO4)6", "space_group": "R3", "property": "dielectric response", "method": {"name": "r²SCAN perturbation theory, at 0 K", "program": "dft", "known_error": "In our tests against measurements, in r²SCAN, electronic permittivities under 5, in transition metals' compounds, were typically 10% off (4 crystals), and static ones under 20 were 4% off (85, mostly measured at room temperature)."}, "notes": ["The indices and the reflectance, at normal incidence, hold well below the gap and above the vibrations, and the polarisability is by Clausius and Mossotti's relation. A single permittivity is a mean over directions, and the single index and the reflectance follow from the mean electronic permittivity. The principal indices are listed lowest first, and the birefringence is their spread.", "Tensors have x along a and y in the plane of a and b, and a Born tensor is that of the atom at its site's listed position, with a row for each direction of the field. An element's sites are numbered in the structure's order.", "The listed frequencies are harmonic, at Γ and transverse, with each degenerate set given once. Stability away from Γ wasn't calculated.", "The static permittivity is for a cell that keeps its shape, so it leaves out any part from a piezoelectric strain.", "The remaining notes are on the crystal's structure and ground state.", "In a wide-gap oxide of Ti, V, Nb, Ta, Mo or W, the gap in r²SCAN is typically 0 to 15% below the measured edge of absorption, by our tests."], "structure": {"cell": {"a": 8.595, "c": 22.054}, "sites": [["Al", "3a", 0, 0, 0.0007], ["Nb", "3a", 0, 0, 0.2183], ["Nb", "3a", 0, 0, 0.4995], ["Nb", "3a", 0, 0, 0.7163], ["P", "9b", 0.0046, 0.728, 0.1048], ["P", "9b", 0.015, 0.2958, 0.6089], ["O", "9b", 0.0182, 0.1979, 0.2658], ["O", "9b", 0.0413, 0.8443, 0.0506], ["O", "9b", 0.0322, 0.2003, 0.5522], ["O", "9b", 0.036, 0.8299, 0.764], ["O", "9b", 0.1645, 0.697, 0.116], ["O", "9b", 0.1664, 0.4679, 0.3297], ["O", "9b", 0.164, 0.6919, 0.8302], ["O", "9b", 0.1802, 0.4722, 0.6181]], "relaxed_in": "r²SCAN", "starting_structure": "a calculated one from the Materials Project"}, "values": {"static_permittivity": 10.5, "electronic_permittivity": 3.23, "ionic_permittivity": 7.25, "refractive_index": 1.8, "principal_refractive_indices": [1.772, 1.811, 1.811], "birefringence": 0.039, "reflectance_below_the_gap": 0.081, "electronic_polarisability_Å3_per_formula_unit": 47.9, "static_permittivity_tensor": [[10.6, 0, 0], [0, 10.6, 0], [0, 0, 10.3]], "electronic_permittivity_tensor": [[3.28, 0, 0], [0, 3.28, 0], [0, 0, 3.14]], "born_charges_e": [{"site": "Al", "mean": 3.86, "tensor": [[3.89, 0.17, 0], [-0.17, 3.89, 0], [0, 0, 3.79]]}, {"site": "Nb1", "mean": 7.01, "tensor": [[7.3, 0.23, 0], [-0.23, 7.3, 0], [0, 0, 6.42]]}, {"site": "Nb2", "mean": 6.67, "tensor": [[6.76, -0.67, 0], [0.67, 6.76, 0], [0, 0, 6.48]]}, {"site": "Nb3", "mean": 7.09, "tensor": [[6.92, 0.26, 0], [-0.26, 6.92, 0], [0, 0, 7.42]]}, {"site": "P1", "mean": 4.68, "tensor": [[5.07, -0.05, 0.06], [-0.12, 4.93, 1.11], [1.31, 1.3, 4.05]]}, {"site": "P2", "mean": 4.64, "tensor": [[4.9, -0.98, 0.46], [-0.83, 4.3, 0.15], [1.06, 0.01, 4.7]]}, {"site": "O1", "mean": -2.42, "tensor": [[-1.34, 0.81, 0.43], [1.4, -4.2, -1.39], [0.71, -1.49, -1.73]]}, {"site": "O2", "mean": -1.76, "tensor": [[-1.44, 0.26, -0.32], [0.26, -1.89, 0.51], [-0.42, 0.45, -1.96]]}, {"site": "O3", "mean": -2.14, "tensor": [[-1.55, 1.06, 0.93], [0.69, -2.31, -1.34], [0.57, -1.35, -2.55]]}, {"site": "O4", "mean": -2.46, "tensor": [[-2.3, 1.5, -0.88], [1.73, -3.24, 1.15], [-1.27, 1.75, -1.84]]}, {"site": "O5", "mean": -2.38, "tensor": [[-4.29, 0.54, -1.48], [0.33, -1.11, 0.05], [-1.68, 0.09, -1.74]]}, {"site": "O6", "mean": -2.26, "tensor": [[-1.33, -0.6, -0.58], [-0.86, -2.56, -1.54], [-0.91, -1.6, -2.9]]}, {"site": "O7", "mean": -2.26, "tensor": [[-3.08, -0.05, -2.15], [-0.05, -1.14, 0.02], [-1.47, 0.19, -2.57]]}, {"site": "O8", "mean": -1.83, "tensor": [[-1.46, -0.41, -0.27], [-0.48, -2.54, -0.54], [-0.42, -0.63, -1.5]]}], "infrared_active_frequencies_cm-1": [47, 57, 119, 131, 138, 153, 153, 159, 169, 175, 184, 194, 197, 217, 219, 239, 271, 274, 280, 282, 295, 298, 312, 318, 325, 326, 349, 364, 376, 384, 388, 416, 419, 427, 445, 449, 451, 470, 539, 562, 563, 569, 584, 587, 605, 609, 629, 635, 663, 671, 911, 921, 931, 937, 948, 959, 1062, 1070, 1076, 1120, 1185, 1201, 1206, 1218, 1221, 1325], "permittivity_that_each_adds": [0.0, 0.01, 0.02, 0.0, 0.01, 0.03, 0.02, 0.1, 0.17, 0.08, 0.02, 0.31, 0.0, 0.03, 0.04, 0.08, 0.24, 0.15, 0.48, 0.01, 0.09, 0.12, 0.49, 0.16, 0.79, 0.21, 1.19, 0.43, 0.04, 0.06, 0.33, 0.01, 0.0, 0.03, 0.0, 0.01, 0.0, 0.01, 0.01, 0.0, 0.0, 0.0, 0.0, 0.0, 0.0, 0.0, 0.06, 0.0, 0.0, 0.0, 0.57, 0.14, 0.33, 0.02, 0.04, 0.13, 0.02, 0.01, 0.01, 0.0, 0.0, 0.01, 0.0, 0.08, 0.03, 0.0], "other_optical_frequencies_cm-1": [], "highest_polar_longitudinal_frequency_cm-1": 1328}, "ground_state": {"method": "r²SCAN", "program": "dft", "energy_above_hull_meV_per_atom": 0, "magnetic_order": "none"}, "notes_on_the_results": {"notes": ["Of the 7.25 that the ions add to the mean permittivity, 1.19 comes from the vibration at 349 cm⁻¹ (kinetic energy 67% O, 14% Al and 12% Nb) and 0.79 from that at 325 cm⁻¹ (61% O and 31% Nb). The lowest vibration that adds 0.1 or more is at 159 cm⁻¹ (71% O and 20% P), and adds 0.10. The polar vibrations' mean frequency, weighted by what each adds and taken over inverse squares, is 314 cm⁻¹. That leaves out those under 159 cm⁻¹, which together add only 0.08.", "The lowest optical vibration's kinetic energy is 91% O, and the highest one's 65% O and 35% P."]}, "run_times": {"this_property": ["r²SCAN DFPT Γ-point phonons, permittivity and Born charges with their ground state (34 atoms, 25 k-points, further k-points of its own for the field's response): 12 min on 4 vCPUs (Intel Xeon Platinum 8175M)."]}}